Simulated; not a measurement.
{"formula": "Y4Se3", "space_group": "R-3m", "property": "relaxed structure and formation energy", "method": {"name": "r²SCAN+rVV10", "program": "dft", "known_error": "On compounds with a large volume per atom in our tests, it missed measured formation enthalpies by 0.06 eV per atom and volumes by 1.7% on average. Its competing phases and elements may have used one too. Put on one zero, their energies agreed within 0.13 meV per atom in nine of ten, but about one magnetic run in fifty ended in another state."}, "notes": ["A learned potential took the relaxation's first steps, and DFT finished it. No distortion of lower symmetry was looked for, except any that an order of spins or orbitals brings, so the crystal may be unstable against one.", "The hull is built from a list of measured and predicted phases of these elements, in the same method. Most of those were relaxed by a learned potential and then loosely by DFT, which in a few left the potential's cell as it was.", "In our tests the cohesive energies of 22 transition metals missed by 0.4 eV per atom on average, and a compound carries its elements' errors in proportion.", "The states at the Fermi level are averaged over about 0.1 eV.", "A label such as Y1 counts that element's sites, in the structure's order.", "The formation energy is relative to hcp Y (ferromagnetic in r²SCAN+rVV10, unlike the real metal; the moments lower that metal by about 40 meV per Y atom) and trigonal Se.", "Our list of phases has no other structure of this formula, so none was compared."], "values": {"formation_energy_eV_per_atom": -1.728, "energy_above_hull_meV_per_atom": 22, "cohesive_energy_eV_per_atom": 5.37, "band_gap_eV": 0.0, "states_at_fermi_level_per_eV_per_atom": 0.43, "unenhanced_sommerfeld_coefficient_mJ_per_K2_per_mol_of_atoms": 1.0, "density_g_per_cm3": 5.51, "volume_Å3_per_atom": 25.49, "magnetic_order": "none", "dimensions_of_bonding": 3, "is_polar": false, "nearest_neighbours_Å": {"Y–Se": 2.81}, "neighbours": {"Y1": "3 Se at 2.87 Å and 3 Y at 3.65 Å", "Y2": "6 Se (3 at 2.81 and 3 at 2.90 Å) [YSe₆ octahedron, angles 86 to 92°]", "Se1": "6 Y at 2.90 Å", "Se2": "6 Y (3 at 2.81 and 3 at 2.87 Å)"}, "lowest_mixture_of_other_formulas": [{"formula": "YSe", "space_group": "Fm-3m", "share_of_atoms": 0.857, "formation_energy_eV_per_atom": -2.041, "structure_is_from": "the Materials Project"}, {"formula": "Y", "share_of_atoms": 0.143}], "energy_above_that_mixture_meV_per_atom": 22}, "structure": {"cell": {"a": 3.954, "c": 39.534}, "sites": [["Y", "6c", 0, 0, 0.1306], ["Y", "6c", 0, 0, 0.3786], ["Se", "3a", 0, 0, 0], ["Se", "6c", 0, 0, 0.2465]], "relaxed_in": "r²SCAN+rVV10", "before_relaxation": {"source": "a calculated one from the Alexandria database", "space_group": "R-3m", "cell": {"a": 3.979, "c": 39.707}, "sites": [["Y", "6c", 0, 0, 0.1308], ["Y", "6c", 0, 0, 0.3789], ["Se", "3a", 0, 0, 0], ["Se", "6c", 0, 0, 0.2461]]}}, "notes_on_the_results": {"notes": ["Through its 3 Se, Y1 shares edges with 3 Y, and corners with 9 Y (Y–Se–Y 87 to 179°). Through its 6 Se, Y2 shares edges with 12 Y, and corners with 6 Y (Y–Se–Y 179 to 180°).", "The relaxed crystal is itself among the listed phases, one from Alexandria.", "No lower state came from starting with parallel or opposed spins."]}, "run_times": {"relaxation_and_ground_state": ["The learned potential PET-MAD, first guess at the structure, which DFT may not use (7 atoms): 17 s on 4 vCPUs (AMD EPYC).", "r²SCAN+rVV10 single point, 8 runs (7 atoms): from 7 s (196 k-points, light settings) to 32 s (196 k-points, spin-polarised, light settings) on 4 vCPUs, summing to 2.1 min.", "r²SCAN+rVV10 single point, 3 runs (14 atoms, spin-polarised, light settings): from 11 s (100 k-points) to 28 s (98 k-points) on 16 vCPUs (AMD EPYC), summing to 54 s.", "r²SCAN+rVV10 relaxation (7 atoms, 256 k-points, 6 steps): 10 s on 16 vCPUs (AMD EPYC).", "r²SCAN+rVV10 single point with band energies (7 atoms, 256 k-points, bands at 140 k-points): 8 s on 16 vCPUs (AMD EPYC).", "Together these used 29 vCPU-minutes."]}}